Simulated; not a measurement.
{"formula": "Ag2InAlTe4", "space_group": "I-4", "property": "point defect", "of": {"defect": "In on Ag's site", "site": ["Ag", "2a", 0, 0, 0]}, "method": {"name": "HSE06 supercell at one k-point, with the atoms held where r²SCAN+rVV10 left them after a search in PBEsol, and corrected for its size", "program": "VASP 6.6.1, with our DFT code for the band gap and the permittivities, and pydefect 0.10.1 for the correction", "known_error": "This sort of defect wasn't checked systematically, but donors' levels deeper than 0.1 eV were 0.3 eV from measured ones on average, and anion vacancies' 0.5 eV."}, "notes": ["Charges from +2 to −2 were calculated, in a supercell of 48 atoms whose images lie 11.9 Å apart. There, at one mean-value k-point, away from Γ, VASP relaxed 17 defect structures with PBEsol, and then, with r²SCAN+rVV10, the best at each charge that the defect held. A relaxation stops, often at its first step in the second functional, once it is predicted to gain under 4 meV more in the first or 8 meV in the second, and that gain is counted. One that runs out of steps may have up to 50 meV left. The size correction (after Kumagai and Oba) uses a static permittivity of 10.6 to 10.9 by axis. Of two sites it is on the one that is lowest at a charge of +2, by 0.04 eV in PBEsol. Its other charges were started only there, and on another site its levels may differ.", "The remaining notes are on the crystal's structure and ground state.", "r²SCAN+rVV10 puts Cu's and Ag's filled d levels too high, so such a compound's gap is typically 0.6 to 1.1 eV too narrow, and can close.", "With spin–orbit coupling a gap in r²SCAN+rVV10 is usually too narrow, so it needn't be nearer the real one than the gap without."], "caution": "Some of these results are doubtful; see the notes after them.", "values": {"host_band_gap_eV": 1.52, "stable_charges": [2, 0], "further_charges_may_be_stable": true, "transition_levels": [{"charges": "+2/0", "above_valence_band_eV": 0.95, "below_conduction_band_eV": 0.57}]}, "structure": {"cell": {"a": 6.407, "c": 12.401}, "sites": [["Ag", "2a", 0, 0, 0], ["Ag", "2c", 0, 0.5, 0.25], ["In", "2b", 0, 0, 0.5], ["Al", "2d", 0, 0.5, 0.75], ["Te", "8g", 0.2374, 0.2584, 0.8693]], "relaxed_in": "r²SCAN+rVV10", "starting_structure": "a calculated one, made by putting other elements into a structure from the Materials Project or the Crystallography Open Database and relaxing it with the learned potential PET-OMat"}, "ground_state": {"method": "r²SCAN+rVV10", "program": "our DFT code", "energy_above_hull_meV_per_atom": 0, "magnetic_order": "none"}, "notes_on_the_results": {"notes": ["VASP then ran HSE06 on six of the defect's structures and on the perfect cell, with the atoms held. Those are the states that were stable in r²SCAN or might become so, and the hybrid hasn't tested any other charge. The valence-band top is the perfect cell's highest level, moved by r²SCAN's step from its k-point to the true top, and the gap of 1.5 eV is HSE06's by our DFT code. These values leave out spin–orbit coupling, which narrows the ground state's gap by 0.18 eV.", "As the Fermi level rises through the gap, the defect's charge goes from +2 to 0. (+2/0) lies 0.95 eV above the valence-band top and 0.57 eV below the conduction-band bottom. It takes more than one electron at once, but there the charge +1 lies 0.06 eV higher, so near that a negative U isn't shown. No negative state was found to be stable in the gap (though the crossing (0/−1) lies only 0.41 eV inside the conduction band).", "Counting from the valence-band top, the study from r²SCAN+rVV10's energies, in the same gap, has (+2/+1) at 0.89 eV; (+1/0) unsettled at 0.89 eV. That study's energy at a charge of +1 isn't plain r²SCAN's, whose self-interaction tends to spread a carrier. The trapped electron's energy is taken from its orbital, as calculated in the same structure without that carrier. Not all of that study's levels are settled.", "At a charge of +2, it has 4 Te at 2.81 Å, where Ag had 4 Te at 2.77 Å. At a charge of 0, it has 4 Te at 2.97 to 3.54 Å, 1 Ag at 2.98 Å, 1 Al at 3.17 Å and 1 In at 3.29 Å, where Ag had 4 Te at 2.77 Å (of which 1 Te is now 4.37 Å away), and lies 2.0 Å off the site.", "With self-interaction taken out, the study in r²SCAN traps an electron 0.64 eV from the conduction-band bottom, at a charge of +1. Methods can differ by half an eV or more on such a carrier, even on one structure.", "At a charge of 0 it has moved so far that it is really an interstitial beside a vacancy. Places off the site weren't searched at a charge of +2, and so small an ion may lie lower at one. Only the nearest neighbours are listed, so longer bonds may be left out."]}, "run_times": {"this_property": ["Our DFT code, r²SCAN single point, 2 runs (8 atoms): 15 s (36 k-points) and 30 s (144 k-points) on 4 vCPUs (Intel Xeon).", "Our DFT code, r²SCAN single point with band energies, 3 runs (8 atoms): from 8 s (36 k-points, bands at 3 k-points) to 37 s (36 k-points, bands at 49 k-points) on 4 vCPUs, summing to 64 s.", "Our DFT code, HSE06 single point with band energies (8 atoms, 75 k-points, bands at 3 k-points): 99 s on 16 vCPUs (AMD EPYC).", "Our DFT code, r²SCAN DFPT Γ-point phonons, permittivity and Born charges with their ground state (8 atoms, 5×5×5 k-mesh, 7×7×7 k-mesh for the density and further k-points of its own for the field's response): 2.3 min on 16 vCPUs (AMD EPYC).", "pydefect, finite-size charge corrections, 28 runs: 2 to 4 s each on 4 vCPUs (AMD EPYC), summing to 74 s.", "Its runs, timed or not, include those on the perfect crystal, and the semilocal search for the defect's structures."]}}